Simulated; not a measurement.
{"formula": "ZrO2", "space_group": "Pbca", "property": "lattice thermal conductivity", "of": {"temperature_K": 600}, "method": {"name": "the phonons' Boltzmann equation with three-phonon, four-phonon and isotope scattering, and wave-like tunnelling between branches, on forces from r²SCAN", "program": "The DFT code, phono3py 4.13 and FourPhonon 1.3, with our own scripts for the force constants", "known_error": "In our test of r²SCAN near 300 K on 44 crystals that are bonded in three dimensions, it lay typically 13% above single crystals' measured values and 50% above polycrystals', and one in ten was off by a factor of 2."}, "notes": ["The conductivity is a mean over directions, for the perfect lattice as it is at 0 K, whether or not that survives to this temperature.", "The force constants were fitted to the forces in 58 randomly displaced supercells, with Born charges found by perturbation theory with r²SCAN.", "The strongest bonds set the cubic forces' share, which says little of a loosely held atom.", "The carriers' medians are weighted by the heat that each mode carries, and that of the free path needn't be the product of the other two. These medians follow whichever modes still carry the heat, so more scattering can raise them.", "Branches are counted from the lowest at each wavevector.", "The phonons' mesh has 245 wavevectors, and a listed mode's share of the heat is that of all its equivalent wavevectors together. The modes nearest Γ also stand for the longer waves that the mesh misses, so their shares, and those of the lowest frequencies, depend on the mesh.", "Tunnelling between branches is in the conductivity, and is left out of the shares of the heat and of the medians.", "An element's sites are numbered in the order in which the structure lists them.", "Wavevectors q are in the reciprocal axes of the conventional cell.", "The remaining notes are on the crystal's structure and ground state.", "A crystal with this formula and space group has been made, but this one began from another, predicted structure, and needn't have the same arrangement of atoms.", "The gap in r²SCAN is typically 20 to 30% too narrow, by our tests."], "values": {"conductivity_W_per_m_K": 4.6, "conductivity_by_axis_W_per_m_K": {"a": 5.2, "b": 4.7, "c": 4.0}, "isotopically_pure_conductivity_W_per_m_K": 4.7, "conductivity_in_100_nm_grains_W_per_m_K": 4.1, "conductivity_by_axis_within_one_100_nm_grain_W_per_m_K": {"a": 4.6, "b": 4.2, "c": 3.4}, "frequency_below_which_heat_is_carried_in_100_nm_grains_cm-1": {"50%": 111, "90%": 416}, "percent_of_heat_by_the_lowest_three_branches_in_100_nm_grains": 52, "lattice_thermal_diffusivity_mm2_per_s": 1.4, "isochoric_heat_capacity_MJ_per_m3_K": 3.24, "heat_carriers": {"median_free_path_nm": 9.7, "median_speed_km_per_s": 3.6, "median_lifetime_ps": 2.7, "percent_of_heat_capacity_that_carries_half_the_heat": 1.5}, "frequency_below_which_heat_is_carried_cm-1": {"50%": 97, "90%": 387}, "percent_of_heat_by_frequency_cm-1": {"0 to 50": 19, "50 to 100": 32, "100 to 150": 19, "150 to 200": 7, "200 to 250": 6, "250 to 300": 3, "300 to 350": 2, "350 to 400": 3, "400 to 450": 3, "450 to 500": 2, "over 500": 4}, "percent_of_heat_by_branch": {"1": 23, "2": 23, "3": 12, "4": 5, "5": 2, "6": 1, "7 to 72": 34}, "modes_that_carry_the_most_heat": [{"branch": 1, "at": "q = (0, 1/7, 1/5)", "equivalent_wavevectors": 4, "frequency_cm-1": 48, "speed_km_per_s": 4.3, "lifetime_ps": 16, "percent_of_heat": 3.0}, {"branch": 2, "at": "q = (1/7, 1/7, 1/5)", "equivalent_wavevectors": 8, "frequency_cm-1": 62, "speed_km_per_s": 4.1, "lifetime_ps": 8.6, "percent_of_heat": 2.7}, {"branch": 3, "at": "q = (0, 0, 1/5)", "equivalent_wavevectors": 2, "frequency_cm-1": 51, "speed_km_per_s": 7.4, "lifetime_ps": 9.2, "percent_of_heat": 2.1}, {"branch": 3, "at": "q = (1/7, 0, 0)", "equivalent_wavevectors": 2, "frequency_cm-1": 73, "speed_km_per_s": 7.6, "lifetime_ps": 4.8, "percent_of_heat": 1.9}, {"branch": 2, "at": "q = (1/7, 0, 1/5)", "equivalent_wavevectors": 4, "frequency_cm-1": 46, "speed_km_per_s": 3.9, "lifetime_ps": 11, "percent_of_heat": 1.8}, {"branch": 2, "at": "q = (1/7, 0, 0)", "equivalent_wavevectors": 2, "frequency_cm-1": 43, "speed_km_per_s": 4.6, "lifetime_ps": 12, "percent_of_heat": 1.7}, {"branch": 2, "at": "q = (0, 0, 1/5)", "equivalent_wavevectors": 2, "frequency_cm-1": 30, "speed_km_per_s": 4.6, "lifetime_ps": 19, "percent_of_heat": 1.7}, {"branch": 2, "at": "q = (0, 1/7, 1/5)", "equivalent_wavevectors": 4, "frequency_cm-1": 48, "speed_km_per_s": 4.3, "lifetime_ps": 8.5, "percent_of_heat": 1.6}], "heat_capacity_weighted_anharmonic_linewidth_percent_of_frequency": 3.9, "cubic_forces_at_classical_thermal_displacements_percent_of_harmonic": 17, "four_phonon_percent_of_heat_carrying_phonons_scattering": 8, "tunnelling_percent_of_conductivity": 20}, "structure": {"cell": {"a": 5.206, "b": 5.327, "c": 10.224}, "sites": [["Zr", "8c", 0.0413, 0.1583, 0.1381], ["O", "8c", 0.1721, 0.6636, 0.5322], ["O", "8c", 0.2481, 0.5877, 0.7751]], "relaxed_in": "r²SCAN", "starting_structure": "a calculated one from the Alexandria database"}, "ground_state": {"method": "r²SCAN", "program": "dft", "energy_above_hull_meV_per_atom": 9, "magnetic_order": "none"}, "notes_on_the_results": {"notes": ["The conductivity would be 7% higher without four-phonon scattering, and unchanged in the relaxation-time approximation.", "Our own correction for the longest sound waves, which phono3py's mesh samples poorly, gives 10% of the conductivity.", "The grains' walls are taken to scatter every phonon. The conductivity in grains includes 0.93 W/(m K) of tunnelling, which was calculated again with the walls' scattering added to the modes' widths. The values by axis within one grain include tunnelling.", "Tunnelling isn't calculated again for the mean values without four-phonon scattering and with one isotope of each element, but is held at 0.93 W/(m K).", "By the fitted force constants, the lowest optical mode at Γ is 95 cm⁻¹, with 62% of its kinetic energy on O (51% on O1 and 11% on O2) and 38% on Zr; and the lowest mode of the waves that double the cell, at q = (0, 0, 1/2), is 57 cm⁻¹, moving the atoms mostly along b, with 74% of its kinetic energy on Zr and 26% on O (14% on O2 and 13% on O1). A mode can be low because its atoms are heavy, so these shares needn't show which atom is held most loosely.", "A separate calculation of its harmonic spectrum, by frozen waves, found no imaginary mode at its own wavevectors.", "The remaining notes are on the crystal's structure and ground state.", "The crystal lies 9 meV per atom above another structure of this formula, a measured one (COD 2300296) in space group P2_1/c."]}, "run_times": {"this_property": ["Drawing of randomly displaced supercells: 2 s on 4 vCPUs (AMD EPYC).", "r²SCAN single point, 50 runs: from 10 s (120 atoms, 2 k-points) to 34 s (120 atoms, 2×2×2 k-mesh) on 16 vCPUs (AMD EPYC), summing to 14 min.", "r²SCAN single point, 12 runs (72 atoms, 4 k-points): 19 to 27 s each on 4 vCPUs (AMD EPYC), summing to 4.6 min.", "r²SCAN DFPT permittivity and Born charges with their ground state (24 atoms, 36 k-points, further k-points of its own for the field's response): 21 s on 16 vCPUs (AMD EPYC).", "phono3py and FourPhonon, phonon Boltzmann transport with three-phonon scattering and randomly sampled four-phonon processes, after a fit of force constants to given forces (24 atoms, 245 three-phonon q-points): 5.4 min on 16 vCPUs (Intel Xeon).", "Together these used 5.5 vCPU-hours."]}}